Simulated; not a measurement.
{"formula": "Sr2IrPd3Sn4", "space_group": "P-4m2", "property": "barrier to an atom's migration", "of": {"atom": "Sn", "mechanism": "interstitial", "path": "the easiest"}, "method": {"name": "a search for hops in the learned potential PET-MAD, which gave no path to be calculated in r²SCAN", "program": "UPET 0.3.1 and ASE 3.30", "known_error": "For self-interstitials in our tests, plain r²SCAN was within 0.06 eV of the measured barrier in four pure metals, and 0.8 eV above it in platinum."}, "notes": ["The search ran in the learned potential PET-MAD, in a supercell of 80 atoms that repeats every 12.8 Å, with the crystal's lattice held. The interstitial and its saddles were then relaxed again in a cell of 320 atoms (18.2 Å), whose energies are given.", "Within one search, any second potential only recalculates the energies, with no atom moved, and its figures aren't given here.", "The values leave out spin–orbit coupling."], "structure": {"cell": {"a": 4.541, "c": 11.115}, "sites": [["Sr", "2g", 0, 0.5, 0.2455], ["Ir", "1a", 0, 0, 0], ["Pd", "1b", 0.5, 0.5, 0], ["Pd", "2g", 0, 0.5, 0.6357], ["Sn", "1c", 0.5, 0.5, 0.5], ["Sn", "1d", 0, 0, 0.5], ["Sn", "2g", 0, 0.5, 0.8766]], "relaxed_in": "r²SCAN", "starting_structure": "a calculated one from the Alexandria database"}, "values": {"barrier_eV": null}, "ground_state": {"method": "r²SCAN", "program": "dft", "energy_above_hull_meV_per_atom": 18, "magnetic_order": "none"}, "notes_on_the_results": {"notes": ["No barrier is given, since in the learned potential PET-MAD the extra Sn takes a site of Pd and pushes that atom out, which would then move on in its place.", "The interstitial can rest in several forms. Form A is at (0.50, 0.00, 0.35), with 1 Pd at 2.62 Å and 5 Sn at 2.95 to 3.06 Å (1 atom of Pd has moved 2.5 Å). Form B, which is 0.60 eV higher, is a pair of Sn atoms 2.66 Å apart that share one Sn3 site. Form C, which is 0.74 eV higher, is at (0.00, 0.04, 0.26), with 2 Pd at 2.60 Å, 1 Ir at 2.64 Å, 2 Sr at 2.95 to 3.04 Å and 3 Sn at 2.96 to 3.01 Å.", "Energies are counted from the interstitial's lowest form. The interstitial's lowest hops are one from form B to form B, in which the interstitial only turns in place, 2 atoms moving by 1.03 and 0.91 Å, with its saddle at 0.75 eV; one from form B to form B, in which the interstitial only turns in place, 2 atoms moving by 1.28 and 0.86 Å, at 0.83 eV; one from form C to form C, in which 2 atoms move together, by 2.71 and 2.70 Å, at 0.90 eV; one from form B to form C, in which 2 atoms move together, by 1.87 and 1.47 Å, at 1.02 eV; one from form B to form B, in which 3 atoms move together, by 3.38, 1.47 and 1.21 Å, at 1.05 eV (1.29 in the smaller cell). Of 40 candidate hops, 15 were followed to a saddle. The search dropped 8 of the 40 beforehand, for lying over about 5 eV halfway or for sliding to another resting place.", "As the potential relaxes them, without DFT, the hops that it followed to a saddle cross the crystal along a, or along a like direction in a separate row at 0.90 eV, which fails a check and may be far off. That figure doesn't count as a value. Halfway along, and roughly relaxed by the potential in the smaller cell, one hop whose saddle wasn't reached lies at 1.11 eV. The search broke down there, so that is no result. Every barrier, place, length and energy here, but the perfect crystal's, comes from structures that the learned potential relaxed and DFT didn't."]}, "run_times": {"this_property": ["The learned potential PET-MAD, relaxations and nudged elastic bands for an interstitial's hops, then single points of the smaller cell in PET-OMat (81 atoms, at least 15 paths, minima and saddles relaxed again with 321 atoms): 4.0 h on 16 vCPUs (AMD EPYC)."]}}